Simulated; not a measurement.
{"formula": "AgGaO2", "space_group": "R-3m", "property": "the elastic constants, and the bulk, shear and Young's moduli, in a hybrid", "method": {"name": "small strains in a hybrid, starting from the crystal as relaxed in r²SCANh", "program": "dft", "run_in": "r²SCANh", "as_run": ["The DFT code strained the relaxed crystal in r²SCANh. Its stresses are corrected for a coarse k-mesh by runs of r²SCAN."], "in_general": "The crystal is strained slightly along each independent direction, in the hybrid that relaxed it and its own magnetic order. Each cell's atoms are relaxed on a coarse k-mesh, and r²SCAN's change of stress on a fine one corrects for that, except in a magnetic or correlated insulator, or where a strain nearly closes r²SCAN's gap. The moduli are Hill's means at 0 K. The DFT code relaxes the crystal and each strained cell's atoms, and gives the stresses. Our own scripts combine them and fit the constants."}, "notes": ["The DFT code strained the relaxed crystal in r²SCANh. Its stresses are corrected for a coarse k-mesh by runs of r²SCAN."], "caution": "Some of these results are doubtful; see the notes after them.", "structure": {"cell": {"a": 2.977, "c": 18.568}, "sites": [["Ag", "3a", 0, 0, 0], ["Ga", "3b", 0, 0, 0.5], ["O", "6c", 0, 0, 0.1129]], "relaxed_in": "r²SCANh", "starting_structure": "a calculated one from the Open Quantum Materials Database"}, "values": {"bulk_modulus_in_GPa": 165, "shear_modulus_in_GPa": 48, "Young's_modulus_in_GPa": 132}, "notes_on_the_results": {"notes": ["Elastic constants in GPa (atoms relaxed under strains of about 1%, x along a and y in the plane of a and b): C₁₁ = 267, C₁₂ = 97.2, C₁₃ = 81.5, C₃₃ = 465, C₄₄ = 12.3, C₁₄ = 2.5.", "A polycrystal, by Hill's mean: bulk modulus 165 GPa, shear modulus 48.5 GPa, Young's modulus 132 GPa, Poisson's ratio 0.37. The crystal is so anisotropic that the mean is only a rough guide, since Reuss's and Voigt's bounds put the shear modulus between 25.8 and 71.2 GPa.", "Held at r²SCANh's lattice and not its own, and with its atoms relaxed, r²SCAN gives a bulk modulus of 166 GPa and a shear modulus of 48.2 GPa."]}, "run_times": {"this_calculation": ["r²SCAN relaxation in a fixed cell for the elastic constants, 5 runs (4 atoms, 400 k-points): from 10 s to 16 s (both of those: 3 steps) on 4 vCPUs, summing to 65 s.", "r²SCANh relaxation in a fixed cell for the elastic constants, 4 runs (4 atoms, 100 k-points): from 5 s to 8 s (both of those: 2 steps) on 16 vCPUs, summing to 26 s.", "r²SCAN single point for the elastic constants, 8 runs (4 atoms): from 3 s (100 k-points) to 5 s (400 k-points) on 4 vCPUs, summing to 35 s.", "Together these used 14 vCPU-minutes."]}}